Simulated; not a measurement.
{"formula": "Ti8Co3Al4", "space_group": "P-4m2", "property": "orbital make-up of the electronic states", "method": {"name": "r²SCAN, with Löwdin's projections of the states", "program": "our DFT code", "known_error": "In our tests on 61 crystals, our DFT code and VASP agreed within 0.05 eV on a centre and 1 point on a share nine times in ten, but another choice of orbitals often changes a share by 10 to 60% of itself, and typically moves a centre by 0.1 eV, or by 0.3 for an early metal's d and 0.7 for a metal's p."}, "notes": ["Our DFT code projects the states on free atoms' orbitals, made orthogonal by Löwdin's method, and our own script averages over energy, so counts and shares are approximate.", "A shell's centre is the mean energy of the middle 80% of its filled states, over all its element's atoms, and its marks are the means around their 10% and 90% points. Its count includes its share of the bonds, so a formally empty shell has one too.", "Energies are from the Fermi level, and states are counted down to −12 eV, or −17 for Ti 3d and Al 3p. A shell may have gaps between its marks, so its centre is a mean and needn't be a level. Weight in a distant band can pull a mark far out, and the centre too.", "Densities of states are of both spins, and are converged to about 5%, except beside narrow peaks and in dips. Those at the Fermi level are averaged over about 0.1 eV, so beside a steep edge they take in its tail.", "The rest of the states lies in shells that aren't named, such as most elements' outer s, or in no orbital, as between the atoms. Most metals' empty p shells aren't projected on, so their neighbours' counts and shares take in part of that weight.", "The remaining notes are on the crystal's structure and ground state.", "r²SCAN puts the magnetic metals Cr, Fe and Co too low in energy beside many of their compounds, so one that has been made can seem unstable, most of all where that element is among its competing phases.", "r²SCAN can give a metal moments that are too large, or that the real one lacks, and can choose the wrong order."], "caution": "The crystal's structure or ground state is in some doubt; see the notes after the results.", "values": {"filled_shells": {"Ti 3d": {"electrons_per_atom": 2.9, "centre_eV": -1.51, "lower_mark_eV": -3.7, "upper_mark_eV": -0.4}, "Co 3d": {"electrons_per_atom": 7.9, "centre_eV": -2.27, "lower_mark_eV": -3.7, "upper_mark_eV": -1.0}, "Al 3p": {"electrons_per_atom": 2.6, "centre_eV": -2.66, "lower_mark_eV": -4.9, "upper_mark_eV": -0.6}}, "states_at_the_fermi_level_per_eV_per_atom": 0.6, "mean_states_per_eV_per_atom_in_ranges_from_the_fermi_level": {"−1.5 to 0 eV": 1.0, "−0.3 to 0 eV": 0.63, "0 to 0.3 eV": 0.69, "0 to 1.5 eV": 0.88}, "shares_at_the_fermi_level_percent": {"Ti 3d": 66, "Co 3d": 17, "Al 3p": 11, "the rest": 7}, "states_at_the_fermi_level_per_eV_per_atom_of_its_element": {"Ti 3d": 0.74, "Co 3d": 0.51, "Al 3p": 0.25}}, "structure": {"cell": {"a": 4.029, "c": 14.26}, "sites": [["Ti", "2e", 0, 0, 0.25], ["Ti", "2f", 0.5, 0.5, 0.2575], ["Ti", "2g", 0, 0.5, 0.1004], ["Ti", "2g", 0, 0.5, 0.5887], ["Co", "1a", 0, 0, 0], ["Co", "1b", 0.5, 0.5, 0], ["Co", "1c", 0.5, 0.5, 0.5], ["Al", "2g", 0, 0.5, 0.3951], ["Al", "2g", 0, 0.5, 0.8926]], "relaxed_in": "r²SCAN", "starting_structure": "a calculated one from the Alexandria database"}, "ground_state": {"method": "r²SCAN", "program": "our DFT code", "energy_above_hull_meV_per_atom": 88, "magnetic_order": "ferromagnetic", "kind_of_order_is_decided_in_this_method": false}, "notes_on_the_results": {"notes": ["Within 1.5 eV of the Fermi level the density of states, per eV and atom and averaged over about 0.1 eV, is highest (1.24) at −1.30 eV. Within 1.5 eV of the Fermi level it is lowest (0.56) at −0.10 eV.", "The remaining notes are on the crystal's structure and ground state.", "The magnetic order is undecided, since the lowest states are too close to rank with confidence."]}, "run_times": {"this_property": ["Our DFT code, r²SCAN single point with density of states (15 atoms, 243 k-points, 1,280-point k-mesh for the density of states, spin-polarised): 4.6 min on 16 vCPUs (Intel Xeon)."]}}